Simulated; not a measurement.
{"formula": "Ba2Ir3AuSn4", "space_group": "P-4m2", "property": "plasma frequency and Fermi velocity", "method": {"name": "r²SCAN", "program": "The DFT code and BoltzTraP2 26.3.1", "known_error": "In our tests on 28 metals, its plasma frequencies missed the measured ones by 13% in the median and were mostly too high, most of all in the magnets Fe and FeSn, at 1.7 and 2.6 times the measured."}, "notes": ["BoltzTraP2 interpolated the bands from 228 irreducible k-points. The sums over the Fermi surface are at 300 K, without spin–orbit coupling. The plasma frequency is Drude's, unscreened. All electrons are taken to have one mean free path λ, which isn't calculated. Correlations that make electrons heavier are left out."], "values": {"plasma_frequency_eV": 3.55, "rms_fermi_velocity_1e5_m_per_s": 4.17, "resistivity_times_mean_free_path_1e-16_ohm_m2": 17.7, "lowest_plasma_frequency_eV": 1.8, "highest_plasma_frequency_eV": 4.15, "resistivity_times_mean_free_path_along_best_axis_1e-16_ohm_m2": 13.1, "resistivity_times_mean_free_path_along_worst_axis_1e-16_ohm_m2": 58.0}, "structure": {"cell": {"a": 4.756, "c": 10.636}, "sites": [["Ba", "2g", 0, 0.5, 0.2464], ["Ir", "1a", 0, 0, 0], ["Ir", "2g", 0, 0.5, 0.6223], ["Au", "1b", 0.5, 0.5, 0], ["Sn", "1c", 0.5, 0.5, 0.5], ["Sn", "1d", 0, 0, 0.5], ["Sn", "2g", 0, 0.5, 0.8724]], "relaxed_in": "r²SCAN", "starting_structure": "a calculated one from the Alexandria database"}, "ground_state": {"method": "r²SCAN", "program": "dft", "energy_above_hull_meV_per_atom": 73, "magnetic_order": "none"}, "notes_on_the_results": {"notes": ["The plasma frequency is 4.15 eV in the ab plane and 1.80 along c, with a root mean square of 3.55. On their own k-mesh, these sums have 0.67 states per eV and atom at the Fermi level.", "The resistivity times λ is 13.1 × 10⁻¹⁶ Ω m² in the ab plane and 58.0 along c, with a harmonic mean of 17.7."]}, "run_times": {"this_property": ["r²SCAN single point with band energies (10 atoms, 192 k-points, bands at 40 k-points): 34 s on 4 vCPUs (AMD EPYC).", "r²SCAN single point with band energies, 4 runs (10 atoms, 192 k-points): from 11 s (bands at 228 k-points) to 46 s (bands at 320 k-points) on 16 vCPUs (AMD EPYC), summing to 2.0 min.", "BoltzTraP2, band interpolation and Boltzmann transport, 3 runs (10 atoms, 9 bands): from 6 s (40 irreducible k-points) to 8 s (228 irreducible k-points) on 4 vCPUs (AMD EPYC), summing to 21 s.", "Together these used 36 vCPU-minutes."]}}